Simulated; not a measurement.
{"formula": "Fe4IrAl5", "space_group": "Pmmm", "property": "magnetic moments under pressure", "method": {"name": "r²SCAN, from cells of slightly less and more volume with the shape and atoms relaxed, at 0 K", "program": "dft", "known_error": "In our tests of r²SCAN on three strongly magnetic metals, the net moment's fall with pressure was within 12% of the measured one in two of them, but three times too small in YFe₂, and in 29 crystals whose d ln m/d ln V was 1 or more, another meta-GGA found no magnetic order in half, and typically differed by a factor of two in the rest."}, "notes": ["The values leave out spin–orbit coupling.", "The remaining notes are on the crystal's structure and ground state.", "r²SCAN puts the magnetic metals Cr, Fe and Co too low in energy beside many of their compounds, so one that has been made can seem unstable, most of all where that element is among its competing phases.", "r²SCAN can give a metal moments that are too large, or that the real one lacks, and can choose the wrong order."], "caution": "Some of these results are doubtful; see the notes after them.", "values": {"log_moment_slope_with_log_volume": null, "hydrostatic_bulk_modulus_GPa": null}, "structure": {"cell": {"a": 2.942, "b": 3.131, "c": 13.718}, "sites": [["Fe", "2q", 0, 0, 0.2127], ["Fe", "2q", 0, 0, 0.3958], ["Ir", "1a", 0, 0, 0], ["Al", "1h", 0.5, 0.5, 0.5], ["Al", "2t", 0.5, 0.5, 0.1075], ["Al", "2t", 0.5, 0.5, 0.3024]], "relaxed_in": "r²SCAN", "starting_structure": "a calculated one from the Alexandria database"}, "ground_state": {"method": "r²SCAN", "program": "dft", "energy_above_hull_meV_per_atom": 76, "magnetic_order": "antiferromagnetic"}, "notes_on_the_results": {"notes": ["Under pressure the cell's shape doesn't follow smoothly, so the numbers that follow may be far off, and don't count as results. With 2% less and more volume (steps of 0.02 in ln V), and the shape and atoms relaxed, in the same magnetic order, the pressure changes by +3.30 and −3.00 GPa, which is a bulk modulus of 157 GPa. Each 1% of volume changes a by 0.44%, b by 0.26% and c by 0.31%. The integral of the spin density's size, which is 0.94 μB per atom, changes by −2.77% when squeezed and by +2.75% when stretched, so d ln m/d ln V is 1.38.", "The remaining notes are on the crystal's structure and ground state.", "The crystal's relaxation began in space group P4/mmm with 10 atoms in the primitive cell, and didn't keep that symmetry."]}, "run_times": {"this_property": ["r²SCAN relaxation in a fixed cell, 8 runs (20 atoms, 336 k-points, spin-polarised): from 35 s (4 steps) to 2.5 min (5 steps) on 16 vCPUs (AMD EPYC), summing to 10 min."]}}